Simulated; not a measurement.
{"formula": "CuScSb2S5", "space_group": "Cmc2_1", "property": "point defect", "of": {"defect": "Sc vacancy"}, "method": {"name": "HSE06 supercell at one k-point, with the atoms held where r²SCAN+rVV10 left them after a search in PBEsol, and corrected for its size", "program": "VASP 6.6.1, with our DFT code for the band gap and the permittivities, and pydefect 0.10.1 for the correction"}, "notes": ["Charges from +3 to −3 were calculated, in a supercell of 54 atoms whose images lie 10.6 Å apart. There, at one mean-value k-point, away from Γ, VASP relaxed 37 defect structures with PBEsol, and then, with r²SCAN+rVV10, the best at each charge that the defect held. A relaxation stops, often at its first step in the second functional, once it is predicted to gain under 4 meV more in the first or 8 meV in the second, and that gain is counted. One that runs out of steps may have up to 50 meV left. The size correction (after Kumagai and Oba) uses a static permittivity of 13 to 40 by axis.", "At a charge of −1 or above, the vacancy's holes can bond the anions around it in many ways. So further starting structures brought those anions together, or moved one towards the empty site. The most promising new structures, if any, were also relaxed in r²SCAN+rVV10, and count where it finds them clearly lower. A still lower one isn't ruled out.", "Only the nearest neighbours are listed, so longer bonds may be left out.", "The remaining notes are on the crystal's structure and ground state.", "r²SCAN+rVV10 puts Cu's and Ag's filled d levels too high, so such a compound's gap is typically 0.6 to 1.1 eV too narrow, and can close."], "caution": "Some of these results are doubtful; see the notes after them.", "values": {"host_band_gap_eV": 1.58, "stable_charges": [1, -1, -3], "transition_levels": [{"charges": "+1/-1", "above_valence_band_eV": 0.23, "below_conduction_band_eV": 1.35}, {"charges": "-1/-3", "above_valence_band_eV": 0.62, "below_conduction_band_eV": 0.96}]}, "structure": {"cell": {"a": 3.777, "b": 17.925, "c": 11.718}, "sites": [["Cu", "4a", 0, 0.0737, 0], ["Sc", "4a", 0, 0.2997, 0.4495], ["Sb", "4a", 0, 0.3491, 0.7845], ["Sb", "4a", 0, 0.4123, 0.1866], ["S", "4a", 0, 0.0058, 0.163], ["S", "4a", 0, 0.1524, 0.4346], ["S", "4a", 0, 0.189, 0.0922], ["S", "4a", 0, 0.2115, 0.795], ["S", "4a", 0, 0.4412, 0.395]], "relaxed_in": "r²SCAN+rVV10", "starting_structure": "a calculated one from the Alexandria database"}, "ground_state": {"method": "r²SCAN+rVV10", "program": "our DFT code", "energy_above_hull_meV_per_atom": 16, "magnetic_order": "none"}, "notes_on_the_results": {"notes": ["VASP then ran HSE06 on eight of the defect's structures and on the perfect cell, with the atoms held. Those are the states that were stable in r²SCAN or might become so, and the hybrid hasn't tested any other charge. The valence-band top is the perfect cell's highest level, moved by r²SCAN's step from its k-point to the true top, and the gap of 1.6 eV is HSE06's by our DFT code. These values leave out spin–orbit coupling, which narrows the ground state's gap by 0.02 eV.", "As the Fermi level rises through the gap, the defect's charge goes from +1 to −1, then −3. (+1/−1) lies 0.23 eV above the valence-band top and 1.35 eV below the conduction-band bottom. It takes more than one electron at once (negative U), and there the charge 0 lies 0.17 eV higher. (−1/−3) lies 0.62 eV above the valence-band top and 0.96 eV below the conduction-band bottom. It takes more than one electron at once (negative U), and there the charge −2 lies 0.23 eV higher.", "Counting from the valence-band top, the study from r²SCAN+rVV10's energies, in the same gap, has (+1/−1) unsettled at 0.24 eV; (−1/−3) at 0.56 eV.", "At a charge of −3, its 6 nearest S (at first 2.53 to 2.65 Å away) move by up to 0.3 Å outwards, and its 2 nearest Cu (at first 3.01 Å away) move about 0.05 Å inwards. At a charge of −1, one S atom nearby moves 1.1 Å towards the site, and then has 1 S at 2.08 Å, 1 Cu at 2.33 Å and 1 Sc at 2.52 Å. At a charge of +1, one S atom nearby moves 1.6 Å towards the site, and then has 2 S at 2.08 Å."], "on_the_method": {"known_error": "This sort of defect wasn't checked systematically, but donors' levels deeper than 0.1 eV were 0.3 eV from measured ones on average, and anion vacancies' 0.5 eV."}}, "run_times": {"this_property": ["Our DFT code, r²SCAN single point, 2 runs (18 atoms): 16 s (24 k-points) and 47 s (120 k-points) on 4 vCPUs (AMD EPYC).", "Our DFT code, r²SCAN single point with band energies, 2 runs (18 atoms, 81 k-points): 16 s (bands at 16 k-points) and 26 s (bands at 86 k-points) on 16 vCPUs (AMD EPYC).", "Our DFT code, HSE06 single point with band energies (18 atoms, 60 k-points, bands at 2 k-points): 2.4 min on 32 vCPUs (Intel Xeon).", "Our DFT code, r²SCAN single point with band energies (18 atoms, 81 k-points, bands at 4 k-points): 25 s on 4 vCPUs (Intel Xeon).", "Our DFT code, r²SCAN DFPT Γ-point phonons, permittivity and Born charges with their ground state (18 atoms, 81 k-points, further k-points of its own for the field's response): 2.3 min on 16 vCPUs (Intel Xeon).", "pydefect, finite-size charge corrections, 61 runs: 2 to 4 s each on 4 vCPUs (AMD EPYC), summing to 2.4 min.", "Its runs, timed or not, include those on the perfect crystal, and the semilocal search for the defect's structures."]}}